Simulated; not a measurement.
{"formula": "Sr2Au4InAl3", "space_group": "P-4m2", "property": "Mössbauer parameters", "of": {"nucleus": "197Au"}, "method": {"name": "r²SCAN", "program": "dft", "known_error": "Those of linear gold(I) were 11 to 38% too small, and those of square-planar gold(III) up to 1.9 mm/s off, most of all where the measured one is near zero."}, "notes": ["Spin–orbit coupling is left out, which can move the gradients at and beside Au and In. In our tests it moved some heavy elements' by next to nothing, and Bi's in Bi₂Se₃ by over half.", "The line was fitted to shifts from −1.47 to +2.45 mm/s, so one outside that range may be further off."], "values": {"sites": {"Au1": {"isomer_shift_mm_per_s": null, "quadrupole_splitting_mm_per_s": 0.67, "Vzz_1e21_V_per_m2": 6.29, "asymmetry": 0, "Vzz_axis": "along c"}, "Au2": {"isomer_shift_mm_per_s": null, "quadrupole_splitting_mm_per_s": 0.62, "Vzz_1e21_V_per_m2": 5.8, "asymmetry": 0, "Vzz_axis": "along c"}, "Au3": {"isomer_shift_mm_per_s": null, "quadrupole_splitting_mm_per_s": -0.33, "Vzz_1e21_V_per_m2": -3.02, "asymmetry": 0.31, "Vzz_axis": "along c (towards a neighbouring Al)"}}}, "structure": {"cell": {"a": 4.532, "c": 10.764}, "sites": [["Sr", "2g", 0, 0.5, 0.2442], ["Au", "1a", 0, 0, 0], ["Au", "1b", 0.5, 0.5, 0], ["Au", "2g", 0, 0.5, 0.645], ["In", "1c", 0.5, 0.5, 0.5], ["Al", "1d", 0, 0, 0.5], ["Al", "2g", 0, 0.5, 0.8818]], "relaxed_in": "r²SCAN", "starting_structure": "a calculated one from the Alexandria database"}, "ground_state": {"method": "r²SCAN", "program": "dft", "energy_above_hull_meV_per_atom": 21, "magnetic_order": "none"}, "notes_on_the_results": {"notes": ["The parameters are for atoms at rest. Velocities are for the γ ray of 77.3 keV. The splitting has the sign of eQVzz, for the ground level's tabulated quadrupole moment Q of +547 mb (Stone, IAEA, INDC(NDS)-0833, 2021). A site's number counts its element's sites in the structure's order.", "At Au1 the isomer shift comes out as +4.71 mm/s.", "At Au2 the isomer shift comes out as +4.72 mm/s.", "At Au3 the isomer shift comes out as +5.00 mm/s.", "By Löwdin's projections in the DFT code, Au1's d orbitals hold 9.61 electrons, and dxy + dx²−y² − (dxz + dyz)/2 − dz² is −0.01, with z along the axis of Vzz; Au2's d orbitals hold 9.61 electrons, and dxy + dx²−y² − (dxz + dyz)/2 − dz² is −0.01, with z along the axis of Vzz; Au3's d orbitals hold 9.59 electrons, and dxy + dx²−y² − (dxz + dyz)/2 − dz² is +0.01, with z along the axis of Vzz. These counts move charge from anions to cations, so they compare only between sites with like neighbours, and to about 0.03 electron. A positive imbalance makes Vzz more positive, but uneven p orbitals, which aren't counted, often outweigh it.", "The isomer shift is against a source in Pt, from the density at the nucleus by a straight line that is fitted to the measured shifts of 12 sites. It misses those by nearly a fifth of their range, so the shift isn't given as a value."]}, "run_times": {"this_property": ["r²SCAN single point with electric field gradients (10 atoms, 1,800 k-points): 2.3 min on 4 vCPUs (Intel Xeon).", "r²SCAN single point with electric field gradients on a coarser k-mesh as a check (10 atoms, 784 k-points): 67 s on 4 vCPUs (Intel Xeon).", "r²SCAN single point (10 atoms, 384 k-points): 21 s on 4 vCPUs (AMD EPYC).", "Together these used 15 vCPU-minutes."]}}